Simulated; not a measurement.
{"formula": "AuGeAs2", "space_group": "I-42d", "property": "electric field gradients and quadrupole couplings", "method": {"name": "r²SCAN", "program": "dft", "known_error": "These runs use's own PAW data, which differ from the ground state's."}, "notes": ["The gradients are for atoms at rest. Vzz is the tensor's principal value of largest size. A coupling is the size of eQVzz/h, for the isotope's tabulated quadrupole moment Q (Stone, IAEA, INDC(NDS)-0833, 2021).", "Spin–orbit coupling is left out, which can move the gradients at and beside Au. In our tests it moved some heavy elements' by next to nothing, and Bi's in Bi₂Se₃ by over half."], "caution": "Some of these results are doubtful; see the notes after them.", "values": {"sites": {"Au": {"Vzz_1e21_V_per_m2": 8.85, "asymmetry": 0.0, "Vzz_axis": "along c", "isotope": "197Au", "quadrupole_coupling_size_MHz": 117, "highest_NQR_line_MHz": 58.6}, "Ge": {"Vzz_1e21_V_per_m2": -0.2, "asymmetry": 0.0, "isotope": "73Ge", "quadrupole_coupling_size_MHz": 0.933, "highest_NQR_line_MHz": 0.155}, "As": {"Vzz_1e21_V_per_m2": 7.58, "asymmetry": 0.95, "isotope": "75As", "quadrupole_coupling_size_MHz": 57.0, "highest_NQR_line_MHz": 32.5}}}, "structure": {"cell": {"a": 5.838, "c": 11.142}, "sites": [["Au", "4a", 0, 0, 0], ["Ge", "4b", 0, 0, 0.5], ["As", "8d", 0.256, 0.25, 0.125]], "relaxed_in": "r²SCAN", "starting_structure": "a calculated one from the Alexandria database"}, "ground_state": {"method": "r²SCAN", "program": "dft", "energy_above_hull_meV_per_atom": 129, "magnetic_order": "none"}, "notes_on_the_results": {"notes": ["By Löwdin's projections in the DFT code, Au's d orbitals hold 9.60 electrons, and dxy + dx²−y² − (dxz + dyz)/2 − dz² is −0.04, with z along the axis of Vzz. These counts move charge from anions to cations, so they compare only between sites with like neighbours, and to about 0.03 electron. A positive imbalance makes Vzz more positive, but uneven p orbitals, which aren't counted, often outweigh it.", "The gradient at Au is less sure than the known error says. Those of linear gold(I) were 11 to 38% too small, and those of square-planar gold(III) up to 1.9 mm/s off, most of all where the measured one is near zero.", "At Ge and As, a coarser mesh of k-points may change the gradient by up to a quarter, or by 0.04 × 10²¹ V/m² where it is small.", "Where the asymmetry is near 1, Vzz's sign and axis say little."]}, "run_times": {"this_property": ["r²SCAN single point with electric field gradients (8 atoms, 2,000 k-points): 1.7 min on 4 vCPUs (Intel Xeon).", "r²SCAN single point with electric field gradients on a coarser k-mesh as a check (8 atoms, 972 k-points): 50 s on 4 vCPUs (Intel Xeon).", "r²SCAN single point (8 atoms, 432 k-points): 51 s on 4 vCPUs (Intel Xeon).", "Together these used 14 vCPU-minutes."]}}